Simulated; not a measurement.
{"formula": "PtSiSb", "space_group": "Pbca", "property": "quasiparticle band gap", "method": {"name": "G₀W₀ from HSE06 with the DFT code's correction for the incomplete basis, without phonons or spin–orbit coupling, but for the values that name the coupling", "program": "The DFT code, with the basis correction from", "known_error": "In our tests on 16 compounds of Ru, Pd, Os or Pt, G₀W₀ from HSE06 with the basis correction and the self-energy's diagonal alone missed 11 measured band gaps by 0.3 eV on average (by 53% in the median) and by 0.7 at worst, and was too wide in 10 and too narrow in 1. It lay from 0.14 eV above to 1.04 eV above the 5 measured optical gaps, which excitons can lower, and differed from them by 27% in the median. Spin–orbit coupling was included in 3 of those tests."}, "notes": ["For the gap with spin–orbit coupling, each band edge is moved as the coupling moves it in r²SCAN.", "Coordinates of k are in the reciprocal axes of the conventional cell."], "caution": "The crystal's structure or ground state is in some doubt; see the notes after the results.", "values": {"band_gap_eV": 0.32, "gap_type": "indirect", "valence_top_at": "near k = (0, 0.21, 0.21)", "conduction_bottom_at": "near k = (0, 0, 0.33)", "least_direct_gap_eV": 0.52, "least_direct_gap_at": "near k = (0, 0.16, 0.18)", "numerical_error_eV": 0.25, "quasiparticle_weight_at_valence_top": 0.8, "quasiparticle_weight_at_conduction_bottom": 0.79, "gap_between_the_same_states_in_HSE06_eV": 0.38, "gap_between_the_same_states_with_bare_exchange_eV": 3.6, "band_gap_with_spin_orbit_eV": 0.34, "least_direct_gap_with_spin_orbit_eV": 0.53}, "structure": {"cell": {"a": 6.358, "b": 6.375, "c": 11.552}, "sites": [["Pt", "8c", 0.0114, 0.1188, 0.1064], ["Si", "8c", 0.1449, 0.7344, 0.5739], ["Sb", "8c", 0.1161, 0.0066, 0.3271]], "relaxed_in": "r²SCAN", "starting_structure": "a measured one from the Crystallography Open Database"}, "ground_state": {"method": "r²SCAN", "program": "dft", "energy_above_hull_meV_per_atom": 0, "band_gap_eV": 0.21, "band_gap_with_spin_orbit_eV": 0.23, "magnetic_order": "none"}, "notes_on_the_results": {"notes": ["At their nearest, the two edges' k-points lie 0.21 Å⁻¹ apart.", "On 16 k-points, with the screening and the empty bands cut off at 100 eV, G₀W₀'s gap is an unconverged 0.55 eV between the final edge states. Extrapolating the mesh, from 8 and 16 points, changes that by −0.02 eV. The DFT code's own correction for the incomplete basis, taken from two further runs on that finer mesh, one without it and one with it and with the program's own choice of bands and screening cutoff, changes it by −0.20 eV. An edge lies between the mesh's points, where the correction is interpolated. The numerical error is about ±0.25 eV, mostly from the basis. The basis's share of that error isn't measured for this crystal, but is taken as 40% of the correction, and at least 0.25 eV.", "The compact d levels of Pt converge very slowly with the basis in GW, so where they form a band edge, the gap rests on the DFT code's correction for that basis, and may be off by a few tenths of an eV. Its accuracy isn't established for Pt, where the error may be larger.", "Spin–orbit coupling changes r²SCAN's gap by under 0.02 eV.", "With the coupling, r²SCAN's least direct gap is 0.40 eV. Its bands are taken not to be inverted, since the states on the gap's two sides don't exchange their weights on the elements.", "As is usual, this G₀W₀ takes only the self-energy's diagonal, and linearises the quasiparticle equation. The weights Z are from the runs without the basis correction.", "The DFT code gives the quasiparticle levels and their correction for the basis, and our own scripts extrapolate them in k-points and interpolate them onto a denser mesh of k-points.", "The remaining notes are on the crystal's structure and ground state.", "The ground state's band edges weren't searched for again with spin–orbit coupling, so its gap with that may be too wide."]}, "run_times": {"this_property": ["G₀W₀@HSE06 quasiparticle energies with their ground state (24 atoms, 8 k-points, 1,211 bands, 100 eV screening cutoff): 66 s on 16 vCPUs (AMD EPYC).", "G₀W₀@HSE06 quasiparticle energies with their ground state (24 atoms, 16 k-points, 1,211 bands, 100 eV screening cutoff): 91 s on 60 vCPUs (Intel Xeon).", "r²SCAN single point with band energies, 2 runs (24 atoms, 75 k-points, bands at 2 k-points): 24 to 28 s each on 4 vCPUs.", "r²SCAN single point with band energies (24 atoms, 36 k-points, bands at 9 k-points): 11 s on 16 vCPUs (Intel Xeon).", "G₀W₀@HSE06 quasiparticle energies without the basis correction, with their ground state (24 atoms, 16 k-points, 1,211 bands, 100 eV screening cutoff): 25 min on 4 vCPUs (Intel Xeon).", "G₀W₀@HSE06 quasiparticle energies with the basis correction, with their ground state (24 atoms, 16 k-points, 761 bands, 101 eV screening cutoff): 21 min on 4 vCPUs (Intel Xeon).", "r²SCAN+SOC single point with band energies, 2 runs (24 atoms, 36 k-points): 34 s (with a search for the band edges over many further k-points) and 62 s (bands at 9 k-points) on 16 vCPUs.", "Together these used 5.4 vCPU-hours."]}}